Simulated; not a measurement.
{"formula": "Sc2HfInC", "space_group": "P4/mmm", "property": "relaxed structure and formation energy", "method": {"name": "r²SCAN", "program": "dft", "known_error": "On alloys and other crystals with few anions or none in our tests, it missed measured formation enthalpies by 0.05 eV per atom and volumes by 1.5% on average. Its competing phases and elements may have used any of our builds. Put on one zero, their energies agreed within 0.13 meV per atom in nine of ten, but about one magnetic run in fifty ended in another state."}, "notes": ["A learned potential took the relaxation's first steps, and DFT finished it. No distortion of lower symmetry was looked for, except any that an order of spins or orbitals brings, so the crystal may be unstable against one.", "The values with spin–orbit coupling rest on a further run, with no atom moved. All the others leave it out.", "The hull is built from a list of measured and predicted phases of these elements, in the same method. Most of those were relaxed by a learned potential and then loosely by DFT, which in a few left the potential's cell as it was.", "In our tests the cohesive energies of 22 transition metals missed by 0.4 eV per atom on average, and a compound carries its elements' errors in proportion.", "The states at the Fermi level are averaged over about 0.1 eV.", "Our list of phases has no other structure of this formula, so none was compared."], "structure": {"cell": {"a": 4.523, "c": 4.511}, "sites": [["Sc", "2e", 0, 0.5, 0.5], ["Hf", "1a", 0, 0, 0], ["In", "1c", 0.5, 0.5, 0], ["C", "1b", 0, 0, 0.5]], "relaxed_in": "r²SCAN", "before_relaxation": {"source": "a calculated one from the Alexandria database", "space_group": "P4/mmm", "cell": {"a": 4.539, "c": 4.528}, "sites": [["Sc", "2e", 0, 0.5, 0.5], ["Hf", "1a", 0, 0, 0], ["In", "1c", 0.5, 0.5, 0], ["C", "1b", 0, 0, 0.5]]}}, "values": {"formation_energy_eV_per_atom": -0.735, "energy_above_hull_meV_per_atom": 25, "cohesive_energy_eV_per_atom": 5.62, "band_gap_eV": 0.0, "states_at_fermi_level_per_eV_per_atom": 0.39, "unenhanced_sommerfeld_coefficient_mJ_per_K2_per_mol_of_atoms": 0.92, "density_g_per_cm3": 7.11, "volume_Å3_per_atom": 18.46, "magnetic_order": "none", "formation_energy_with_spin_orbit_eV_per_atom": -0.737, "band_gap_with_spin_orbit_eV": 0.0, "states_at_fermi_level_with_spin_orbit_per_eV_per_atom": 0.39, "dimensions_of_bonding": 3, "is_polar": false, "nearest_neighbours_Å": {"Hf–C": 2.26, "Sc–C": 2.26, "Sc–In": 3.19}, "neighbours": {"Sc": "2 C at 2.26 Å (180° apart), 4 Hf at 3.19 Å, 4 In at 3.19 Å and 4 Sc at 3.20 Å", "Hf": "2 C at 2.26 Å (180° apart), 8 Sc at 3.19 Å and 4 In at 3.20 Å", "In": "8 Sc at 3.19 Å and 4 Hf at 3.20 Å [cuboctahedron]", "C": "2 Hf at 2.26 Å and 4 Sc at 2.26 Å [CHf₂Sc₄ octahedron]"}, "lowest_mixture_of_other_formulas": [{"formula": "Sc3InC", "space_group": "Pm-3m", "share_of_atoms": 0.667, "formation_energy_eV_per_atom": -0.812, "structure_is_from": "the Materials Project"}, {"formula": "Hf2InC", "space_group": "P6_3/mmc", "share_of_atoms": 0.267, "formation_energy_eV_per_atom": -0.819, "structure_is_from": "the Materials Project"}, {"formula": "Hf", "share_of_atoms": 0.067}], "energy_above_that_mixture_meV_per_atom": 25}, "notes_on_the_results": {"notes": ["The formation energy is relative to hcp Sc (ferromagnetic in r²SCAN, unlike the real metal; the moments lower that metal by about 40 meV per Sc atom), hcp Hf, tetragonal In and graphite.", "No lower state came from starting with parallel or opposed spins."]}, "run_times": {"relaxation_and_ground_state": ["The learned potential PET-MAD, first guess at the structure, which DFT may not use (5 atoms): 14 s on 4 vCPUs (Intel Xeon).", "r²SCAN single point, 13 runs: from 5 s (5 atoms, 320 k-points, light settings) to 23 s (10 atoms, 160 k-points, spin-polarised, light settings) on 4 vCPUs (AMD EPYC), summing to 2.6 min.", "r²SCAN relaxation (5 atoms, 392 k-points, 4 steps): 10 s on 4 vCPUs (AMD EPYC).", "r²SCAN single point with band energies (5 atoms, 432 k-points, bands at 228 k-points): 11 s on 4 vCPUs (AMD EPYC).", "r²SCAN single point with density of states (5 atoms, 250 k-points, 2,000-point k-mesh for the density of states): 13 s on 4 vCPUs (AMD EPYC).", "r²SCAN+SOC single point with density of states (5 atoms, 250 k-points, 2,000-point k-mesh for the density of states): 14 s on 16 vCPUs (AMD EPYC).", "Together these used 17 vCPU-minutes."]}}